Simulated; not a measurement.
{"formula": "Cu2AsF6", "space_group": "C2/c", "property": "magnetic ground state among collinear orders", "method": {"name": "r²SCAN+rVV10", "program": "dft", "known_error": "On oxides and halides that come out as metals without a U in our tests, it told rightly whether a magnet has a net moment or is an antiferromagnet in 25 of 44, and gave moments to 32 of 38 that have no magnetic order. Its competing phases and elements may have used any of our builds. Put on one zero, their energies agreed within 0.13 meV per atom in nine of ten, but about one magnetic run in fifty ended in another state."}, "notes": ["The moments are spins alone, and a site's is that within a sphere whose radius is about 0.4 of its atom's shortest bond.", "A label such as F2 counts that element's sites, in the structure's order.", "Without a U, r²SCAN+rVV10 can turn an insulating oxide or halide with moments into a metal.", "r²SCAN+rVV10 can give a metal moments that are too large, or that the real one lacks, and can choose the wrong order."], "caution": "Some of these results are doubtful; see the notes after them.", "structure": {"cell": {"a": 10.025, "b": 12.371, "c": 4.227, "beta": 114.47}, "sites": [["Cu", "8f", 0.1173, 0.1036, 0.1137], ["As", "4e", 0, 0.389, 0.25], ["F", "8f", 0.0847, 0.2901, 0.1051], ["F", "8f", 0.0979, 0.0928, 0.5958], ["F", "8f", 0.1737, 0.3863, 0.6924]], "relaxed_in": "r²SCAN+rVV10", "starting_structure": "a calculated one from the Alexandria database"}, "values": {"magnetic_order": "ferromagnetic", "kind_of_order_is_decided_in_this_method": false, "net_moment_μB_per_formula_unit": 1.0, "magnetisation_T": 0.098, "site_moments_μB": {"Cu": 0.42, "F2": 0.06}, "spin_polarisation_at_fermi_level_percent": -100, "whole_band_gap_of_the_insulating_spin_eV": 3.17, "list_of_orders": [{"order": "parallel spins", "energy_meV_per_magnetic_atom": 0}, {"order": "spins opposed in none of the Cu–Cu pairs at 3.00 Å, none at 3.32 Å, none at 4.23 Å and all at 4.82 Å", "energy_meV_per_magnetic_atom": 0.2}, {"order": "spins opposed in none of the Cu–Cu pairs at 3.00 Å, all at 3.32 Å, none at 4.23 Å and none at 4.82 Å", "energy_meV_per_magnetic_atom": 0.2}, {"order": "spins opposed in none of the Cu–Cu pairs at 3.00 Å, none at 3.32 Å, none at 4.23 Å and half at 4.82 Å", "energy_meV_per_magnetic_atom": 0.3}, {"order": "spins opposed in all of the Cu–Cu pairs at 3.00 Å, half at 3.32 Å, all at 4.23 Å and all at 4.82 Å", "energy_meV_per_magnetic_atom": 64}]}, "ground_state": {"method": "r²SCAN+rVV10", "program": "dft", "energy_above_hull_meV_per_atom": 137}, "notes_on_the_results": {"notes": ["By their coarse meshes of k-points, the list's energies can be several meV off.", "The polarisation is averaged over about 0.1 eV, and is negative since it favours the minority spin.", "The magnetic order is undecided, since the lowest states are too close to rank with confidence. One of them has opposed spins and no net moment, and the values are for another. The pairs that F bridges at over 140° are Cu–F–Cu at 4.23 Å (168°).", "This is the lowest state found from 14 collinear starts. The list's distances and energies, per Cu, are from rougher runs with fewer k-points, on the structure relaxed from parallel spins. With the full k-points, and relaxed only where that promised a gain, the best other state lies 0.2 meV per Cu higher. The list leaves out further states, from +0.8 up.", "It is a half-metal, with its gap in the majority spin."]}}